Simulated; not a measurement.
{"formula": "NiZr2N2", "space_group": "I4/mmm", "property": "relaxed structure and formation energy", "method": {"name": "r²SCAN", "program": "dft", "known_error": "On compounds other than oxides and halides in our tests, it missed measured formation enthalpies by 0.06 eV per atom and volumes by 1.6% on average. Its competing phases and elements may have used one too. Put on one zero, their energies agreed within 0.13 meV per atom in nine of ten, but about one magnetic run in fifty ended in another state."}, "notes": ["A learned potential took the relaxation's first steps, and DFT finished it. No distortion of lower symmetry was looked for, except any that an order of spins or orbitals brings, so the crystal may be unstable against one.", "The hull is built from a list of measured and predicted phases of these elements, in the same method. Most of those were relaxed by a learned potential and then loosely by DFT, which in a few left the potential's cell as it was.", "In our tests the cohesive energies of 22 transition metals missed by 0.4 eV per atom on average, and a compound carries its elements' errors in proportion.", "The states at the Fermi level are averaged over about 0.1 eV.", "Our list of phases has no other structure of this formula, so none was compared."], "structure": {"cell": {"a": 3.206, "c": 11.741}, "sites": [["Ni", "2a", 0, 0, 0], ["Zr", "4e", 0, 0, 0.3539], ["N", "4e", 0, 0, 0.1628]], "relaxed_in": "r²SCAN", "before_relaxation": {"source": "a calculated one, made by putting other elements into a structure from the Materials Project or the Crystallography Open Database and relaxing it with the learned potential PET-OMat", "space_group": "I4/mmm", "cell": {"a": 3.223, "c": 11.735}, "sites": [["Ni", "2a", 0, 0, 0], ["Zr", "4e", 0, 0, 0.3509], ["N", "4e", 0, 0, 0.1624]]}}, "values": {"formation_energy_eV_per_atom": -1.56, "energy_above_hull_meV_per_atom": 2, "cohesive_energy_eV_per_atom": 6.68, "band_gap_eV": 0.0, "states_at_fermi_level_per_eV_per_atom": 0.4, "unenhanced_sommerfeld_coefficient_mJ_per_K2_per_mol_of_atoms": 0.94, "density_g_per_cm3": 7.41, "volume_Å3_per_atom": 12.07, "magnetic_order": "none", "dimensions_of_bonding": 3, "is_polar": false, "nearest_neighbours_Å": {"Ni–N": 1.91, "Zr–N": 2.24}, "neighbours": {"Ni": "2 N at 1.91 Å (180° apart) and 8 Zr at 2.84 Å", "Zr": "5 N (1 at 2.24 and 4 at 2.28 Å), 4 Ni at 2.84 Å and 9 Zr (4 at 3.21, 4 at 3.33 and 1 at 3.43 Å)", "N": "1 Ni at 1.91 Å and 5 Zr (1 at 2.24 and 4 at 2.28 Å)"}, "shortest_distances_of_other_pairs_Å": {"Ni–Ni": 3.21}, "lowest_mixture_of_other_formulas": [{"formula": "ZrN", "space_group": "P6_3/mmc", "share_of_atoms": 0.8, "formation_energy_eV_per_atom": -1.953, "structure_is_from": "our own calculations"}, {"formula": "Ni", "share_of_atoms": 0.2}], "energy_above_that_mixture_meV_per_atom": 2}, "notes_on_the_results": {"notes": ["Through its 5 N, Zr shares edges with 8 Zr, and corners with 4 Zr (Zr–N–Zr 170°). That count leaves out Ni.", "The formation energy is relative to ferromagnetic fcc Ni, ω-Zr (lower in r²SCAN than its usual form) and N₂ molecules.", "The ZrN in the mixture lies 16 meV per atom below a measured form, which is in space group Fm-3m (COD 1538058).", "The relaxed crystal is itself among the listed phases, one from our own calculations.", "No lower state came from starting with parallel or opposed spins. The first, coarse run had moments, which died in the relaxation."]}, "run_times": {"relaxation_and_ground_state": ["r²SCAN single point, 9 runs: from 4 s (5 atoms, 512 k-points, light settings) to 16 s (10 atoms, 256 k-points, spin-polarised, light settings) on 4 vCPUs (AMD EPYC), summing to 83 s.", "r²SCAN single point (10 atoms, 288 k-points, spin-polarised, light settings): 10 s on 16 vCPUs (AMD EPYC).", "r²SCAN relaxation, 3 runs (5 atoms): from 7 s (1,728 k-points, 4 steps) to 11 s (800 k-points, spin-polarised, 6 steps) on 16 vCPUs (AMD EPYC), summing to 27 s.", "r²SCAN single point with band energies (5 atoms, 800 k-points, bands at 278 k-points): 13 s on 4 vCPUs (AMD EPYC).", "Together these used 16 vCPU-minutes."]}}